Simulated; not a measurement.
{"formula": "Cr3RhS6", "space_group": "R-3", "property": "dielectric response", "method": {"name": "r²SCAN finite displacements for the vibrations and the Born charges, by forces and Berry phases, and HSE06 perturbation theory for the electronic permittivity, at 0 K, in its magnetic order", "program": "dft", "known_error": "In our tests of this method on magnetic insulators in which HSE06 gave a value, most of them with a U, the electronic permittivity was typically 5% from the measured one (12 crystals, whose mean errors reached 10%), and the static one typically 7% (15, many measured at room temperature, whose mean errors reached 21%), but no tested crystal had a moment on a 4d or 5d metal."}, "notes": ["Perturbation theory here doesn't take r²SCAN with spin, so the electronic permittivity is HSE06's, on the same structure.", "The indices and the reflectance, at normal incidence, hold well below the gap and above the vibrations, and the polarisability is by Clausius and Mossotti's relation. A single permittivity is a mean over directions, and the single index and the reflectance follow from the mean electronic permittivity. The principal indices are listed lowest first, and the birefringence is their spread.", "Tensors have x along a and y in the plane of a and b, and a Born tensor is that of the atom at its site's listed position, with a row for each direction of the field. An element's sites are numbered in the structure's order.", "The listed frequencies are harmonic, at Γ and transverse, with each degenerate set given once. Stability away from Γ wasn't calculated.", "The remaining notes are on the crystal's structure and ground state.", "r²SCAN can choose the wrong magnetic order, or give one to a crystal that really has none."], "caution": "Some of these results are doubtful; see the notes after them.", "structure": {"cell": {"a": 5.936, "c": 16.8}, "sites": [["Cr", "3a", 0, 0, 0], ["Cr", "6c", 0, 0, 0.3223], ["Rh", "3b", 0, 0, 0.5], ["S", "18f", 0.0111, 0.3531, 0.2537]], "relaxed_in": "r²SCAN", "starting_structure": "a calculated one from the Alexandria database"}, "values": {"static_permittivity": 15.3, "electronic_permittivity": 11.9, "ionic_permittivity": 3.39, "refractive_index": 3.45, "principal_refractive_indices": [3.389, 3.389, 3.578], "birefringence": 0.189, "reflectance_below_the_gap": 0.303, "electronic_polarisability_Å3_per_formula_unit": 32.0, "static_permittivity_tensor": [[15.4, 0, 0], [0, 15.4, 0], [0, 0, 15.2]], "electronic_permittivity_tensor": [[11.5, 0, 0], [0, 11.5, 0], [0, 0, 12.8]], "born_charges_e": [{"site": "Cr1", "mean": 2.42, "tensor": [[2.69, -1.75, 0], [1.75, 2.69, 0], [0, 0, 1.88]]}, {"site": "Cr2", "mean": 2.36, "tensor": [[2.68, 0.66, 0], [-0.66, 2.68, 0], [0, 0, 1.74]]}, {"site": "Rh", "mean": 1.31, "tensor": [[0.28, -0.07, 0], [0.07, 0.28, 0], [0, 0, 3.35]]}, {"site": "S", "mean": -1.41, "tensor": [[-1.0, -0.79, 0.12], [-0.96, -1.78, 0.22], [0.58, 0.37, -1.45]]}], "infrared_active_frequencies_cm-1": [156, 172, 194, 197, 241, 316, 320, 342, 359, 366], "permittivity_that_each_adds": [0.11, 0.01, 0.24, 0.87, 0.66, 0.05, 0.1, 0.36, 0.39, 0.61], "other_optical_frequencies_cm-1": [182, 195, 251, 287, 312, 318, 369, 387], "highest_polar_longitudinal_frequency_cm-1": 385}, "ground_state": {"method": "r²SCAN", "program": "dft", "energy_above_hull_meV_per_atom": 30, "magnetic_order": "ferrimagnetic"}, "notes_on_the_results": {"notes": ["Of the 3.39 that the ions add to the mean permittivity, 0.87 comes from the vibration at 197 cm⁻¹ (kinetic energy 45% Cr, 38% Rh and 17% S), 0.66 from that at 241 cm⁻¹ (58% S and 39% Cr) and 0.61 from that at 366 cm⁻¹ (64% S and 29% Cr). The lowest vibration that adds 0.1 or more is at 156 cm⁻¹ (42% Cr, 30% S and 28% Rh), and adds 0.11. The polar vibrations' mean frequency, weighted by what each adds and taken over inverse squares, is 244 cm⁻¹.", "The lowest optical vibration's kinetic energy is 42% Cr, 30% S and 28% Rh, and the highest one's 97% S.", "Where the gap without exact exchange is narrow or closed, as it is here, HSE06's electronic permittivity can be far off.", "The structure's symmetry forbids piezoelectricity.", "For comparison, the crystal was relaxed again and calculated wholly in PBEsol, with a U of 2.8 eV on Cr. Its volume there is 1.4% smaller. Its gap on the k-mesh is then 0.38 eV. That gives a mean electronic permittivity of 20.24 and a static one of 23.4, with the lowest vibration at 153 cm⁻¹. That relaxation, and any run in PBEsol with phonons or Berry phases, count in this record's times, but not in its values.", "The remaining notes are on the crystal's structure and ground state.", "Without a U, the gap in r²SCAN of a compound with moments on an open d shell can be several times too narrow."]}, "run_times": {"this_property": ["r²SCAN finite-difference Γ-point phonons with their ground state (10 atoms, 245 k-points, spin-polarised): 4.1 min on 16 vCPUs (Intel Xeon).", "r²SCAN single point with Berry-phase polarisation, 11 runs (10 atoms, 7×7×7 k-mesh, spin-polarised): 5 to 46 s each on 16 vCPUs, summing to 4.5 min.", "HSE06 single point (10 atoms, 4×4×4 k-mesh, spin-polarised): 15 s on 16 vCPUs (AMD EPYC).", "HSE06 DFPT permittivity and Born charges with their ground state (10 atoms, 4×4×4 k-mesh, further k-points of its own for the field's response, spin-polarised): 5.8 min on 32 vCPUs (Intel Xeon).", "PBEsol+U single point, 14 runs (10 atoms, spin-polarised): from 4 s (4×4×4 k-mesh) to 46 s (400 k-points) on 4 vCPUs (Intel Xeon), summing to 4.3 min.", "PBEsol+U search for the lowest filling of the orbitals, 2 runs (10 atoms, 16 k-points, spin-polarised, light settings): 6 to 7 s each on 4 vCPUs (Intel Xeon).", "PBEsol+U relaxation (10 atoms, 100 k-points, spin-polarised, 6 steps): 6 s on 16 vCPUs (AMD EPYC).", "PBEsol+U single point with band energies (10 atoms, 245 k-points, bands at 147 k-points, spin-polarised): 13 s on 16 vCPUs (Intel Xeon).", "PBEsol+U single point with band energies (10 atoms, 245 k-points, bands at 18 k-points, spin-polarised): 14 s on 4 vCPUs (Intel Xeon).", "PBEsol+U DFPT Γ-point phonons, permittivity and Born charges with their ground state (10 atoms, 245 k-points, 384-point non-uniform k-mesh for the field's response in a reduced basis, spin-polarised): 16 min on 16 vCPUs (Intel Xeon).", "Together these used 10 vCPU-hours."]}}